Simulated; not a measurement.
{"formula": "Ag3MnF6", "space_group": "P2_1/c", "property": "magnetic ground state among collinear orders", "method": {"name": "r²SCAN+U (U = 1.7 eV on Mn)", "program": "dft", "known_error": "On oxides and halides with a U in our tests, it told rightly whether a magnet has a net moment or is an antiferromagnet in 158 of 184, missed measured ordered moments by 0.3 μB on average, and gave an order to 10 of 11 that really have none. Its competing phases and elements may have used any of our builds. Put on one zero, their energies agreed within 0.13 meV per atom in nine of ten, but about one magnetic run in fifty ended in another state."}, "notes": ["The moments are spins alone, and a site's is that within a sphere whose radius is about 0.4 of its atom's shortest bond.", "A label such as F1 counts that element's sites, in the structure's order.", "In our tests on five chlorides and bromides, the gap in r²SCAN with a U was up to 1.5 eV too narrow. We have tested no fluoride, whose gap may be several eV too narrow."], "caution": "Some of these results are doubtful; see the notes after them.", "structure": {"cell": {"a": 5.83, "b": 6.022, "c": 9.174, "beta": 120.79}, "sites": [["Ag", "2a", 0, 0, 0], ["Ag", "4e", 0.1971, 0.0793, 0.7411], ["Mn", "2d", 0.5, 0, 0.5], ["F", "4e", 0.1453, 0.1705, 0.4401], ["F", "4e", 0.3093, 0.7342, 0.4412], ["F", "4e", 0.4145, 0.0421, 0.2748]], "relaxed_in": "r²SCAN+U (U = 1.7 eV on Mn)", "starting_structure": "a calculated one from the Alexandria database"}, "values": {"magnetic_order": "ferromagnetic", "kind_of_order_is_decided_in_this_method": false, "net_moment_μB_per_formula_unit": 4.0, "magnetisation_T": 0.34, "site_moments_μB": {"Mn": 3.33, "F1": 0.04}, "list_of_orders": [{"order": "parallel spins", "energy_meV_per_magnetic_atom": 0}, {"order": "spins opposed in none of the Mn–Mn pairs at 5.49 Å, all at 5.83 Å and none at 6.02 Å", "energy_meV_per_magnetic_atom": 0.3}, {"order": "spins opposed in half of the Mn–Mn pairs at 5.49 Å, none at 5.83 Å and none at 6.02 Å", "energy_meV_per_magnetic_atom": 0.5}, {"order": "spins opposed in half of the Mn–Mn pairs at 5.49 Å, all at 5.83 Å and none at 6.02 Å", "energy_meV_per_magnetic_atom": 0.9}, {"order": "spins opposed in all of the Mn–Mn pairs at 5.49 Å, none at 5.83 Å and none at 6.02 Å", "energy_meV_per_magnetic_atom": 1.1}]}, "ground_state": {"method": "r²SCAN+U", "program": "dft", "energy_above_hull_meV_per_atom": 8}, "notes_on_the_results": {"notes": ["By their coarse meshes of k-points, the list's energies can be several meV off.", "The magnetic order is undecided, since the lowest states are too close to rank with confidence. One of them has opposed spins and no net moment, and the values are for another.", "This is the lowest state found from 14 collinear starts. The list's distances and energies, per Mn, are from rougher runs with fewer k-points, on the structure relaxed from parallel spins. With the full k-points, and relaxed only where that promised a gain, the best other state lies 0.3 meV per Mn higher. The gap depends on the order: in r²SCAN+U and on the same k-points, another state, with opposed spins and no net moment, has a gap that is 0.23 eV wider. In the rougher runs, an opposed order at +1.5 meV per Mn has a gap in r²SCAN+U that is 0.31 eV wider than parallel spins'. The list leaves out further states, from +1.3 up.", "The electrons with a U may settle in several states, and this is the lowest that a search found in this cell."]}}